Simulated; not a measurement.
{"formula": "LaMgFeSnO6", "space_group": "Pc", "property": "Bader charges", "method": {"name": "r²SCAN+U (U = 2.5 eV on Fe), with Bader's analysis of the density", "program": "our DFT code", "known_error": "In our tests on over 100 crystals, our DFT code's and VASP's mean charges of an element differed by 0.01 e in the median, and by about 0.3 e at most, in perchlorates, where our DFT code's match a calculation with all the electrons."}, "notes": ["A Bader charge is not an oxidation state: in a salt it's usually smaller, and in an alloy it also counts how the atoms share the space.", "Our own script averages the atoms' charges, and gives any maximum of the density on a bond between two like atoms of a non-metal or metalloid to those atoms.", "The values leave out spin–orbit coupling.", "The remaining notes are on the crystal's structure and ground state.", "In our tests on oxides, the gap in r²SCAN with a U missed measured ones by 0.5 eV on average, and was about as often too wide as too narrow.", "r²SCAN+U can choose the wrong magnetic order, or give one to a crystal that really has none."], "values": {"mean_charges_e": {"La": 2.14, "Mg": 1.77, "Fe": 1.93, "Sn": 2.51, "O": -1.39}, "mean_basin_volumes_Å3": {"Mg": 5.4, "La": 17.1, "Fe": 7.6, "Sn": 9.7, "O": 13.1}}, "structure": {"cell": {"a": 5.405, "b": 5.596, "c": 9.48, "beta": 124.35}, "sites": [["Mg", "2a", 0, 0.1913, 0], ["La", "2a", 0.4612, 0.2876, 0.501], ["Fe", "2a", 0.2233, 0.2485, 0.7524], ["Sn", "2a", 0.7206, 0.2502, 0.2487], ["O", "2a", 0.0637, 0.0188, 0.3159], ["O", "2a", 0.3434, 0.4438, 0.1882], ["O", "2a", 0.4347, 0.0279, 0.6902], ["O", "2a", 0.6148, 0.2788, 1.001], ["O", "2a", 0.8828, 0.1944, 0.5035], ["O", "2a", 0.9737, 0.442, 0.8148]], "relaxed_in": "r²SCAN+U (U = 2.5 eV on Fe)", "starting_structure": "a guess, made by putting other elements into a known structure and scaling its cell"}, "ground_state": {"method": "r²SCAN+U", "program": "our DFT code", "energy_above_hull_meV_per_atom": 133, "magnetic_order": "antiferromagnetic"}, "run_times": {"this_property": ["Our DFT code, r²SCAN+U single point with Bader charges (40 atoms, 96 k-points, spin-polarised): 1.9 min on 16 vCPUs (AMD EPYC)."]}}